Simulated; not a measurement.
{"formula": "PtAl2", "space_group": "Fm-3m", "property": "phonon-limited electrical resistivity", "method": {"name": "Harmonic phonons and their coupling to the electrons by linear response in PBEsol, with spin–orbit coupling, and then the Boltzmann equation, whose result our own script scales to the converged plasma energy", "program": "dft", "known_error": "In our tests on 16 heavy metals it gave 0.6 to 1.3 times the measured resistivities, and typically 0.85 times."}, "notes": ["The mesh of phonons stands for a supercell 13 Å wide. The electrons' smearing of 0.4 eV, with which the phonons were calculated, can hide a weak charge-density wave. For the sums over the Fermi surface, the phonons and their coupling were interpolated onto a much denser mesh.", "The wire is a square one along an edge of the cubic cell, whose walls scatter every electron diffusely. Wires in other directions may differ: in our two tests on cubic metals, they gave up to 7% more in NiAl, and about twice as much in ReO₃.", "In our tests on 19 superconductors, which were without spin–orbit coupling, λ in PBEsol missed the value inferred from experiment by a factor of 1.4 on average.", "It's in PBEsol since we don't run r²SCAN's linear response with spin–orbit coupling."], "caution": "Some of these results are doubtful; see the notes after them.", "values": {"resistivity_300K_microohm_cm": 7.6, "resistivity_rise_300K_percent_per_K": 0.38, "resistivity_77K_microohm_cm": 1.1, "resistivity_of_8nm_wire_along_best_of_three_axes_300K_microohm_cm": 18, "current_weighted_mean_free_path_300K_nm": 12, "drude_lifetime_300K_fs": 11, "electronic_thermal_conductivity_by_wiedemann_franz_300K_W_per_m_K": 96, "plasma_energy_eV": 7.5, "root_mean_square_fermi_speed_1e6_m_per_s": 0.97, "states_of_both_spins_at_fermi_level_per_eV_per_atom": 0.4, "electron_phonon_coupling_lambda": 0.4, "transport_electron_phonon_coupling": 0.39, "phonon_energy_below_which_half_of_the_transport_coupling_lies_meV": 14, "phonon_energy_below_which_half_of_the_resistivity_at_77K_lies_meV": 9.9}, "structure": {"cell": {"a": 5.904}, "sites": [["Pt", "4a", 0, 0, 0], ["Al", "8c", 0.25, 0.25, 0.25]], "relaxed_in": "r²SCAN", "starting_structure": "a measured one from the Crystallography Open Database"}, "ground_state": {"method": "r²SCAN", "program": "dft", "energy_above_hull_meV_per_atom": 0, "magnetic_order": "none"}, "notes_on_the_results": {"notes": ["The values aren't for the structure given, but for the one to which it relaxes again in PBEsol without spin–orbit coupling, where its volume is 0.4% smaller.", "In μΩ cm, the resistivity is 1207 times the transport coupling, λ_tr, over the square of the plasma energy in eV, times 0.93 for how fully 300 K excites the phonons, and times 0.99 for the rest: the current favours the states that scatter least, and the bands change within kT of the Fermi level. The rise with temperature and the value at 77 K are by Ziman's formula, which at 77 K lay 10 to 80% above the full Boltzmann equation in our tests.", "The mean free path isn't scaled to the converged plasma energy, and its convergence with the mesh for the Fermi surface wasn't checked. With an eighth of the points on the mesh for the Fermi surface, the resistivity comes out within 1%, and the wire's differs by under 1%. The full mesh's density of states is within 3% of the converged one. The phonons' own mesh wasn't refined. The phonons were calculated directly at none of the wavevectors that would double the primitive cell, so an instability there could be missed."]}, "run_times": {"this_property": ["PBEsol single point (3 atoms, 6×6×6 k-mesh): 4 s on 4 vCPUs (AMD EPYC).", "PBEsol relaxation, 2 runs (3 atoms): 6 s (9×9×9 k-mesh, 5 steps) and 8 s (16×16×16 k-mesh, 4 steps) on 4 vCPUs (AMD EPYC).", "PBEsol+SOC DFPT electron–phonon coupling with its ground state, Boltzmann resistivity and Eliashberg equations (3 atoms, 9×9×9 k-mesh, 3×3×3 q-mesh, 24×24×24 fine k- and q-mesh): 11 min on 16 vCPUs (AMD EPYC).", "Together these used 2.9 vCPU-hours."]}}